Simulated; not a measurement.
{"formula": "C19H16BrP", "space_group": "P2_1", "property": "relaxed structure and formation energy", "method": {"name": "r²SCAN+rVV10", "program": "dft", "known_error": "On molecular and organic crystals with hydrogen in our tests, none with a Hubbard U, it put 14 formation energies 0.1 eV per atom below their measured enthalpies, and made volumes 5% too small, on average. Its competing phases and elements may have used any of our builds. Put on one zero, their energies agreed within 0.13 meV per atom in nine of ten, but about one magnetic run in fifty ended in another state."}, "notes": ["The hull is built from a list of measured and predicted phases of these elements, in the same method. Most of those were relaxed by a learned potential and then loosely by DFT, which in a few left the potential's cell as it was.", "The formation energy leaves out zero-point energy, which matters with so much hydrogen.", "The cohesive energy is relative to free atoms, and not to free molecules.", "An organic compound can lie far above the hull and still keep, since its bonds change only over high barriers.", "The groups are judged by their atoms' distances, and leave out bonds to metals.", "A label such as C1 counts that element's sites, in the structure's order.", "Our list of phases has no other structure of this formula, so none was compared.", "In a crystal of molecules, the gap in r²SCAN+rVV10 was typically 35 to 45% narrower than by G₀W₀ in our tests."], "structure": {"cell": {"a": 10.057, "b": 6.897, "c": 10.754, "beta": 101.16}, "sites": [["C", "2a", 0.0056, 0, 0.323], ["C", "2a", 0.0268, 0.6931, 0.6606], ["C", "2a", 0.0715, 0.3211, 0.4], ["C", "2a", 0.1259, 0.2945, 0.0721], ["C", "2a", 0.1373, 0.9354, 0.3672], ["C", "2a", 0.1726, 0.4955, 0.1297], ["C", "2a", 0.1891, 0.1304, 0.8709], ["C", "2a", 0.1909, 0.2766, 0.9576], ["C", "2a", 0.2045, 0.2577, 0.4443], ["C", "2a", 0.2362, 0.0631, 0.4268], ["C", "2a", 0.2584, 0.5784, 0.0427], ["C", "2a", 0.2654, 0.1534, 0.7751], ["C", "2a", 0.2658, 0.4456, 0.9448], ["C", "2a", 0.3271, 0.7506, 0.0468], ["C", "2a", 0.341, 0.4752, 0.8469], ["C", "2a", 0.3418, 0.3167, 0.7609], ["C", "2a", 0.4006, 0.7891, 0.9507], ["C", "2a", 0.4068, 0.659, 0.8547], ["C", "2a", 0.422, 0.3139, 0.6575], ["H", "2a", 0.0153, 0.2846, 0.0459], ["H", "2a", 0.0444, 0.471, 0.4136], ["H", "2a", 0.0713, 0.3999, 0.7225], ["H", "2a", 0.0872, 0.5903, 0.1367], ["H", "2a", 0.1297, 0.7436, 0.6946], ["H", "2a", 0.1343, -0.0038, 0.8763], ["H", "2a", 0.1578, 0.1775, 0.14], ["H", "2a", 0.1633, 0.7847, 0.3552], ["H", "2a", 0.2321, 0.4809, 0.2257], ["H", "2a", 0.2677, 0.035, 0.7091], ["H", "2a", 0.2565, 0.5679, 0.5525], ["H", "2a", 0.3246, 0.8586, 0.1198], ["H", "2a", 0.3388, 0.0104, 0.4599], ["H", "2a", 0.4415, 0.1641, 0.6333], ["H", "2a", 0.4517, 0.927, 0.9503], ["H", "2a", 0.4793, 0.8823, 0.3142], ["P", "2a", 0.3388, 0.4299, 0.5055], ["Br", "2a", 0.4951, 0.2555, 0.2689]], "relaxed_in": "r²SCAN+rVV10", "before_relaxation": {"source": "a measured one from the Crystallography Open Database", "space_group": "P2_1", "cell": {"a": 10.217, "b": 6.978, "c": 10.816, "beta": 101.87}, "sites": [["C", "2a", 0.0107, 0, 0.3245], ["C", "2a", 0.0211, 0.6881, 0.6577], ["C", "2a", 0.0763, 0.3132, 0.4024], ["C", "2a", 0.1266, 0.2913, 0.0673], ["C", "2a", 0.141, 0.9351, 0.3655], ["C", "2a", 0.1745, 0.4882, 0.1255], ["C", "2a", 0.1889, 0.1292, 0.8693], ["C", "2a", 0.1913, 0.272, 0.9541], ["C", "2a", 0.2085, 0.2509, 0.4438], ["C", "2a", 0.2388, 0.0632, 0.4236], ["C", "2a", 0.259, 0.5704, 0.0399], ["C", "2a", 0.2642, 0.151, 0.7733], ["C", "2a", 0.2661, 0.4384, 0.9427], ["C", "2a", 0.3262, 0.74, 0.0444], ["C", "2a", 0.3392, 0.4672, 0.8465], ["C", "2a", 0.3398, 0.3107, 0.7611], ["C", "2a", 0.3986, 0.7772, 0.9497], ["C", "2a", 0.4043, 0.6501, 0.8551], ["C", "2a", 0.4202, 0.3076, 0.658], ["H", "2a", 0.0279, 0.2879, 0.0411], ["H", "2a", 0.0535, 0.4425, 0.4157], ["H", "2a", 0.0567, 0.414, 0.716], ["H", "2a", 0.0972, 0.5727, 0.1282], ["H", "2a", 0.1102, 0.732, 0.6867], ["H", "2a", 0.1379, 0.0166, 0.8737], ["H", "2a", 0.1558, 0.1868, 0.1286], ["H", "2a", 0.163, 0.805, 0.3539], ["H", "2a", 0.2277, 0.4726, 0.2123], ["H", "2a", 0.2624, 0.0496, 0.7143], ["H", "2a", 0.267, 0.5519, 0.54], ["H", "2a", 0.324, 0.8304, 0.1096], ["H", "2a", 0.3283, 0.0199, 0.45], ["H", "2a", 0.4399, 0.1724, 0.6409], ["H", "2a", 0.4454, 0.8952, 0.9516], ["H", "2a", 0.4932, 0.8721, 0.3096], ["P", "2a", 0.3411, 0.422, 0.5063], ["Br", "2a", 0.498, 0.2439, 0.2658]]}}, "values": {"formation_energy_eV_per_atom": 0.008, "energy_above_hull_meV_per_atom": 184, "cohesive_energy_eV_per_atom": 5.1, "band_gap_eV": 2.72, "gap_is_direct": true, "least_direct_gap_eV": 2.72, "density_g_per_cm3": 1.61, "volume_Å3_per_atom": 9.89, "magnetic_order": "none", "covalent_groups_of_non_metals_per_formula_unit": {"C19H16BrP": 1}, "dimensions_of_bonding": 0, "is_polar": true, "nearest_neighbours_Å": {"C–H": 1.08, "C–C": 1.37, "H–P": 1.42, "C–Br": 1.92}, "neighbours": {"C1, C2, C3, C5, C7, C10, C12, C14 and C17": "1 H at 1.08 to 1.09 Å and 2 C at 1.37 to 1.41 Å (C–C–C 118 to 124°)", "C4 and C6": "2 H at 1.09 to 1.10 Å (106° apart) and 2 C at 1.50 to 1.55 Å (C–C–C 105°)", "C8, C11, C13, C15 and C16": "3 C at 1.37 to 1.51 Å", "C9": "2 C at 1.40 Å (119° apart) and 1 P at 1.82 Å", "C18": "2 C at 1.38 and 1.43 Å (122° apart) and 1 Br at 1.92 Å", "C19": "2 H at 1.09 Å (106° apart), 1 C at 1.50 Å and 1 P at 1.87 Å (C–C–P 116°)", "H1, H2, H3, H4, H5, H6, H7, H8, H9, H10, H12, H13, H14, H15 and H16": "1 C at 1.08 to 1.10 Å", "H11": "1 P at 1.42 Å", "P": "1 H at 1.42 Å and 2 C at 1.82 and 1.87 Å (C–P–C 102°)", "Br": "1 C at 1.92 Å"}, "lowest_mixture_of_other_formulas": [{"formula": "C4H12PBr", "space_group": "P6_3mc", "share_of_atoms": 0.486, "formation_energy_eV_per_atom": -0.288}, {"formula": "C", "share_of_atoms": 0.378}, {"formula": "CH4", "space_group": "I-43m", "share_of_atoms": 0.135, "formation_energy_eV_per_atom": -0.258, "structure_is_from": "the Materials Project"}], "energy_above_that_mixture_meV_per_atom": 184}, "measured": ["Measured at 100 K: a = 10.217 Å, b = 6.978 Å, c = 10.816 Å and β = 101.87° (Wang et al., Dalton transactions, 2015; COD 7035056). The relaxed volume is 3.0% smaller. In the measured cell, the relaxed fractional coordinates put every atom but H within 0.07 Å of its measured place, and every H within 0.21 Å. A measured place of H is often rough, above all where it was found with X-rays, which hardly see H and put it too near the atom that it is bonded to."], "notes_on_the_results": {"notes": ["DFT reaches this structure both by itself and after a learned potential has taken the relaxation's first steps. No distortion of lower symmetry was looked for, except any that an order of spins or orbitals brings, so the crystal may be unstable against one.", "The strongest bonds, judged by their lengths, form separate C₁₉H₁₆PBr groups, and the shortest contact between those is H–H at 2.30 Å. Between atoms other than H it is C–C at 3.18 Å.", "The formation energy is relative to graphite, H₂ molecules, black P (measured enthalpies usually start from red P or else from white P, which lies higher) and solid Br₂.", "No moments survive from a start with parallel spins.", "The band gap is direct, at the zone-boundary point k = (0.5, 0, −0.5). Here k is in the reciprocal axes of the conventional cell."]}, "run_times": {"relaxation_and_ground_state": ["The learned potential PET-MAD, first guess at the structure, which DFT may not use (74 atoms): 95 s on 4 vCPUs (AMD EPYC).", "r²SCAN+rVV10 single point, 2 runs (74 atoms, spin-polarised): 17 s (12 k-points) and 40 s (18 k-points) on 16 vCPUs.", "r²SCAN+rVV10 relaxation, 4 runs (74 atoms): from 13 s (18 k-points, 2 steps) to 38 s (54 k-points, 2 steps) on 16 vCPUs, summing to 1.8 min.", "r²SCAN+rVV10 single point with band energies, 2 runs (74 atoms, 18 k-points): 13 s (bands at 5 k-points) and 27 s (bands at 52 k-points) on 16 vCPUs (AMD EPYC).", "Together these used 62 vCPU-minutes."]}}